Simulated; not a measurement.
{"formula": "K2PaF7", "space_group": "C2/c", "property": "lattice thermal conductivity", "of": {"temperature_K": 600}, "method": {"name": "the phonons' Boltzmann equation by relaxation times, with three-phonon and isotope scattering, and wave-like tunnelling between branches, on forces from r²SCAN", "program": "The DFT code and phono3py 4.13, with our own scripts for the force constants", "known_error": "In our tests near 300 K, some in PBEsol, crystals that were too anharmonic for this method or had imaginary modes came out at 0.3 to 4 times the measured value."}, "notes": ["An element's sites are numbered in the order in which the structure lists them.", "Pa is taken as one isotope, and the defects that radioactive decay leaves in a real crystal, which lower its conductivity, are left out.", "Wavevectors q are in the reciprocal axes of the conventional cell.", "The vibrations are calculated without spin–orbit coupling, which can shift them with such heavy atoms.", "The remaining notes are on the crystal's structure and ground state.", "Few compounds of Pa have been made, so a missing competing phase is likelier than usual.", "Where empty 5f levels set the gap, that in r²SCAN can be far narrower than a hybrid functional's, and we haven't tested it against measurement.", "With spin–orbit coupling a gap in r²SCAN is usually too narrow, so it needn't be nearer the real one than the gap without."], "caution": "Some of these results are doubtful; see the notes after them.", "structure": {"cell": {"a": 13.697, "b": 6.71, "c": 8.14, "beta": 125.32}, "sites": [["K", "8f", 0.1758, 0.008, 0.2479], ["Pa", "4e", 0, 0.5243, 0.25], ["F", "4e", 0, 0.8516, 0.25], ["F", "8f", 0.0766, 0.3647, 0.068], ["F", "8f", 0.1142, 0.2768, 0.4342], ["F", "8f", 0.1783, 0.3828, 0.8539]], "relaxed_in": "r²SCAN", "starting_structure": "a measured one from the Crystallography Open Database"}, "values": {"conductivity_W_per_m_K": null}, "ground_state": {"method": "r²SCAN", "program": "dft", "energy_above_hull_meV_per_atom": 0, "magnetic_order": "none"}, "notes_on_the_results": {"notes": ["The conductivity isn't settled, since the fitted force constants give imaginary phonons, among them one of 8i cm⁻¹ at q = (0, 5/9, 0) (in the Brillouin zone of C2/c), with 44% of its kinetic energy on F (14% on F2 and 13% on F1), 34% on Pa and 22% on K, which may be the fit's error or a real instability.", "With the imaginary modes simply left out, phono3py gives 0.78 W/(m K) at 600 K, as a mean over directions, with principal values from 0.62 to 1.0. That is by relaxation times and tunnelling, and without four-phonon scattering. It may be far off, and counts as no value. In our test in DFT, five real crystals with modes of up to 110i cm⁻¹ came out at 0.3 to 1.9 times their measured conductivities.", "A separate calculation of its harmonic spectrum, by frozen waves, found no imaginary mode at its own wavevectors."]}, "run_times": {"this_property": ["Drawing of randomly displaced supercells: 2 s on 4 vCPUs (AMD EPYC).", "r²SCAN single point, 58 runs: from 8 s (100 atoms, 2 k-points) to 28 s (100 atoms, 2×2×2 k-mesh) on 16 vCPUs (AMD EPYC), summing to 13 min.", "r²SCAN single point, 16 runs: from 17 s to 21 s (both of those: 60 atoms, 4 k-points) on 4 vCPUs (AMD EPYC), summing to 5.0 min.", "r²SCAN DFPT permittivity and Born charges with their ground state (20 atoms, 36 k-points): 2.4 min on 16 vCPUs (AMD EPYC).", "phono3py, harmonic phonons, after a fit of force constants to given forces (20 atoms, 378 q-points): 1.7 min on 16 vCPUs (Intel Xeon).", "phono3py, phonon Boltzmann transport by relaxation times with three-phonon scattering, after a fit of force constants to given forces (20 atoms, 378 q-points): 3.6 min on 16 vCPUs (Intel Xeon).", "Together these used 5.9 vCPU-hours."]}}